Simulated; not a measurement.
{"formula": "ScNbH4", "space_group": "P4/mmm", "property": "optical response and colour of a metal", "method": {"name": "r²SCAN", "program": "dft", "known_error": "In our tests on 21 metals, its reflectance near 633 nm missed the measured one by 4 percentage points in the median, but by 19 to 28 in copper, TiN and AuAl₂, and in an earlier test by 38 in VN."}, "notes": ["The spectrum is that of independent particles, without local fields or spin–orbit coupling. The free electrons' damping isn't calculated, but taken as 0.1 eV. The transitions between bands are smeared by 0.1 eV, and their lifetimes, which would smooth peaks and dips, are left out.", "A reflectance is a flat surface's at normal incidence, and the colour is that of its mirror reflection in daylight. They and ε are means over polarisations. The film is free-standing and has that mean ε, and the sunlight is AM1.5G. The sphere is far smaller than the wavelength, and a value for a range is a mean over photon energy.", "These are the figures of the magnetic order that is given, and can change much with that order. The plasma energy and colour can be far off if the moments are false.", "The lowest plasmon is taken as the first energy at which ε₁ rises through zero with an ε₂ under 2, or under 5 if that zero is sharp. The strongest peak of energy loss can lie far higher. Over 8 eV ε₁ often grazes zero, so the plasmon can be many eV wide, and another zero could have counted. Its energy hasn't been tested against measurement."], "caution": "The crystal's structure or ground state is in some doubt; see the notes after the results.", "values": {"unscreened_plasma_energy_of_free_electrons_eV": 2.76, "least_unscreened_plasma_energy_over_polarisations_eV": 2.08, "polarisation_of_plasmon_and_onset": "across c", "lowest_plasmon_eV": 10.67, "interband_onset_eV": null, "reflectance_percent": {"450 nm": 44, "550 nm": 45, "633 nm": 45, "650 nm": 46}, "permittivity_at_633_nm": {"ε1": 0.63, "ε2": 13}, "interband_ε2": {"0.5 eV": 58, "0.75 eV": 46, "1 eV": 33, "1.25 eV": 21, "1.5 eV": 16, "2 eV": 13, "3 eV": 9.3, "5 eV": 5.1}, "colour_CIELAB": {"L*": 73, "a*": 0, "b*": 2, "C*": 2}, "sunlight_absorbed_by_an_opaque_piece_percent": 47, "daylight_through_a_10_nm_film_percent": 34, "width_of_hyperbolic_range_eV": 0.0, "absorption_of_a_small_sphere_in_water_um2_per_um3": {"400 to 700 nm": 20, "700 to 1350 nm": 7.9}, "mean_interband_ε2_from_800_to_2500_nm": 33}, "structure": {"cell": {"a": 3.331, "c": 4.498}, "sites": [["Sc", "1a", 0, 0, 0], ["Nb", "1d", 0.5, 0.5, 0.5], ["H", "4i", 0, 0.5, 0.2659]], "relaxed_in": "r²SCAN", "starting_structure": "a calculated one, made by putting other elements into a structure from the Materials Project or the Crystallography Open Database and relaxing it with the learned potential PET-OMat"}, "ground_state": {"method": "r²SCAN", "program": "dft", "energy_above_hull_meV_per_atom": 18, "magnetic_order": "antiferromagnetic", "kind_of_order_is_decided_in_this_method": false}, "notes_on_the_results": {"notes": ["The free electrons' plasma energy is 2.76 eV (3.0 across c and 2.1 along c). The plasmon is given for light polarised across c, where the crystal conducts best. That polarisation's ε₁ first rises through zero at 1.75 eV, but with an ε₂ of 12 that is too damped to count as a plasmon. The lowest zero that is sharp, or has little loss, is the plasmon at 10.67 eV.", "For light polarised across c, the ε₂ of the transitions between bands is already over 1 at 0.3 eV, the lowest energy that is looked at, so no onset is given. A clear window, in which it stays under 1 just above the plasmon, is looked for only where the plasmon lies under 5 eV.", "At 633 nm, by axis, ε is 1.5 + 11i across c and −1.0 + 17i along c. Depending on the polarisation, it reflects 42% across c and 53% along c, a contrast of 11 points.", "The absorption of a small sphere of it in water has no strong, clear peak between 0.5 and 5 eV, but rises to 57 μm² per μm³ by 5 eV. The sphere's plasmon needs ε₁ near −3.5 and a small ε₂.", "From 1.76 eV to 3.97 eV, ε₁ is negative for one polarisation and positive for another, and that is the widest of several such stretches. But to count as hyperbolic it has to be larger in size than ε₂ in both, and no such range is 0.05 eV wide. Within that stretch it comes nearest at 2.19 eV, where ε is 2.6 + 12i across c and −3.3 + 15i along c.", "The remaining notes are on the crystal's structure and ground state.", "The magnetic order is undecided, since the lowest states are too close to rank with confidence. Only some starts reach its moments, and DFT often gives such a metal moments that the real one lacks, so this one's may not be real."]}, "run_times": {"this_property": ["r²SCAN single point with independent-particle optics (12 atoms, 864 k-points, 432-point k-mesh for the optics, 86 bands, k·p interpolation between the k-points, spin-polarised): 35 s on 16 vCPUs (Intel Xeon)."]}}